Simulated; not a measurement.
{"material": "amorphous Sn₇₈Al₂₂ oxide", "family": "amorphous oxide semiconductors", "design": {"base": "Sn", "second": "Al", "second_percent": 22, "third": null, "third_percent": 0, "fourth": null, "fourth_percent": 0}, "nominal_atomic_percent": {"Al": 7.61, "O": 65.4, "Sn": 26.99}, "method": "One cell of this glass, which learned potentials quenched from the melt and DFT then relaxed. One cell's values scatter about the glass's. Springs kept the hot anions from pairing. So fast a quench leaves more disorder than a real glass has, and the composition may really crystallise or unmix. VASP then calculated the cells in r²SCAN+rVV10 at one k-point, without spin. A cell counts as relaxed if no force is over 0.15 eV/Å. A learned potential proposes how the ions follow a strain or a field, and directions in which it slides are pinned. That can leave one cell's modulus a fifth too high. The moduli are Voigt's averages, an upper bound. Neighbours are counted within 1.32 times the cation's usual distance to its three nearest anions, and their means are over the cations. The mean bond length averages each kind of bond's median. The formation energy is from the elements' crystals and molecules, whose runs had their own cutoff and k-meshes, with no correction. The electrons' responses are plain r²SCAN's. The spectrum is of independent electrons on a finer mesh, with the empty bands raised by HSE06's shift. Tauc's line is fitted where α is 30,000 to 200,000 per cm, and no gap is given where it ends well below the cells' lowest transitions. The index is at 633 nm, from ε∞ in a finite field, with that spectrum's dispersion.", "check_against_measurements": {"summary": "Against measurements on dense films and bulk glasses of oxides and oxynitrides, this method's mean error, and its root-mean-square error in a change, were: density 1% low and 5% (45 cases); Young's modulus 18% low and 21% (29 cases); index 1% high and 3% (34 cases); dielectric constant κ 3% low and 37% (76 cases); Tauc gap 13% low and 23% (31 cases, and 1 with no value). Over amorphous materials of all sorts, they were 1% high and 2% for 50 bond lengths, and 1% high and 13% for 53 coordination numbers. No formation energy or thermal conductivity was compared.", "properties": {"density": {"bar": "met", "least_change_taken_as_resolved": "12%"}, "Young's modulus": {"bar": "missed, with an error in a change of 21% (23% among films), against a bar of 11% and 64% for predicting no change", "least_change_taken_as_resolved": "26%"}, "refractive index": {"bar": "missed, with an error in a change of 4.1% among films, against a bar of 3.5% and 19% for predicting no change", "least_change_taken_as_resolved": "7%"}, "dielectric constant κ": {"bar": "missed, with an error in a change of 37% (45% among films), against a bar of 15% and 90% for predicting no change", "least_change_taken_as_resolved": "57%"}, "mean bond length": {"bar": "missed, with an error in a change of 2.7% among films, against a bar of 2% and 22% for predicting no change", "least_change_taken_as_resolved": "4%"}, "mean coordination number": {"bar": "missed, with an error in a change of 13% (15% among films), against a bar of 10% and 69% for predicting no change", "least_change_taken_as_resolved": "17%"}}}, "atoms_in_the_cell": {"Al": 8, "O": 68, "Sn": 28}, "density_g_per_cm3": 5.96, "youngs_modulus_gpa": 139.236, "mean_coordination": 5.556, "mean_bond_length_angstrom": 2.012, "formation_energy_ev_per_atom": -2.025, "bulk_modulus_gpa": 118.081, "shear_modulus_gpa": 53.41, "failures": [], "structure_from_the_learned_potential": {"cubic_cell_side_angstrom": 10.903, "positions_angstrom": {"Al": [[0.051, 1.644, 6.244], [2.92, 8.577, 9.657], [6.564, 2.688, 7.343], [9.761, 1.033, 0.77], [4.908, 4.041, 3.829], [9.209, 0.875, 8.527], [5.34, 7.531, 9.25], [7.504, 8.997, 7.696]], "O": [[5.579, 2.461, 3.542], [8.938, 4.087, 7.059], [5.637, 5.373, 2.751], [0.219, 6.388, 1.976], [5.853, 2.406, 0.602], [10.814, 2.934, 4.98], [7.184, 2.334, 5.726], [8.318, 5.633, 1.191], [8.997, 9.804, 5.094], [9.431, 10.624, 2.03], [3.091, 1.276, 8.517], [5.529, 10.87, 9.695], [7.49, 1.826, 8.584], [3.422, 5.159, 0.476], [0.902, 3.594, 2.236], [3.973, 10.595, 2.995], [5.01, 1.891, 7.062], [3.848, 6.503, 8.86], [9.335, 1.286, 6.752], [2.495, 8.942, 4.538], [1.84, 3.384, 10.263], [3.307, 3.998, 3.025], [4.961, 8.116, 5.411], [7.001, 8.331, 9.262], [6.549, 10.323, 6.89], [8.93, 1.343, 4.125], [0.08, 0.124, 8.636], [0.657, 0.172, 5.464], [8.157, 7.639, 3.594], [4.317, 8.13, 10.72], [2.699, 2.078, 4.928], [8.77, 0.464, 10.326], [1.918, 8.832, 8.116], [8.781, 8.274, 0.869], [3.58, 10.575, 6.247], [7.37, 5.061, 5.055], [1.92, 4.273, 6.033], [1.214, 8.842, 1.488], [2.5, 10.18, 10.311], [0.14, 7.999, 6.494], [6.034, 8.092, 2.142], [10.592, 5.187, 10.638], [1.131, 2.315, 7.424], [1.253, 0.332, 2.978], [6.23, 4.352, 7.643], [1.454, 5.971, 4.255], [3.295, 1.521, 1.34], [10.188, 2.44, 9.24], [9.963, 5.887, 5.509], [0.717, 5.384, 8.231], [3.533, 7.478, 2.618], [6.615, 10.191, 3.837], [10.783, 8.635, 3.779], [0.612, 1.003, 0.363], [8.948, 9.925, 7.987], [9.042, 4.38, 3.292], [10.056, 7.901, 9.584], [9.26, 2.64, 1.087], [6.654, 10.865, 1.293], [2.851, 6.655, 6.491], [5.922, 6.832, 7.541], [4.492, 4.308, 5.506], [8.173, 7.659, 6.687], [8.443, 5.701, 8.971], [4.362, 8.947, 8.28], [6.076, 6.33, 10.583], [1.803, 7.18, 10.264], [3.444, 4.139, 8.202]], "Sn": [[7.718, 9.363, 2.213], [2.672, 3.423, 1.196], [7.979, 6.97, 10.473], [10.009, 4.397, 1.498], [4.866, 8.833, 3.629], [4.714, 0.091, 7.959], [2.374, 5.324, 9.542], [0.087, 7.491, 0.356], [3.085, 2.685, 6.879], [3.296, 8.569, 6.514], [5.268, 1.212, 2.113], [7.649, 0.365, 5.418], [6.881, 1.139, 10.414], [8.819, 3.371, 5.042], [2.523, 0.117, 4.572], [0.926, 6.028, 6.287], [1.525, 7.62, 3.143], [4.726, 6.665, 1.164], [7.614, 5.723, 7.04], [1.594, 3.857, 4.147], [9.486, 7.819, 5.139], [9.97, 4.355, 8.856], [10.336, 10.7, 3.836], [4.501, 5.487, 7.111], [2.039, 10.72, 1.193], [7.576, 5.793, 3.108], [10.813, 9.108, 8.155], [1.269, 1.552, 9.343]]}}, "structure_relaxed_by_dft": {"cubic_cell_side_angstrom": 10.884, "positions_angstrom": {"Al": [[0.062, 1.641, 6.24], [2.911, 8.552, 9.639], [6.555, 2.688, 7.333], [9.746, 1.023, 0.763], [4.909, 4.029, 3.834], [9.193, 0.874, 8.509], [5.328, 7.531, 9.233], [7.484, 8.989, 7.678]], "O": [[5.571, 2.437, 3.557], [8.921, 4.071, 7.043], [5.623, 5.349, 2.74], [0.225, 6.368, 1.967], [5.849, 2.425, 0.616], [10.807, 2.917, 4.964], [7.171, 2.34, 5.714], [8.296, 5.621, 1.179], [8.972, 9.792, 5.076], [9.42, 10.6, 2.023], [3.096, 1.272, 8.52], [5.538, 10.864, 9.691], [7.481, 1.828, 8.571], [3.409, 5.154, 0.479], [0.897, 3.576, 2.23], [3.961, 10.563, 2.973], [5.003, 1.892, 7.053], [3.823, 6.517, 8.843], [9.323, 1.286, 6.736], [2.479, 8.924, 4.54], [1.831, 3.374, 10.247], [3.31, 3.982, 3.022], [4.955, 8.091, 5.401], [6.992, 8.323, 9.245], [6.531, 10.312, 6.881], [8.91, 1.35, 4.101], [0.08, 0.118, 8.624], [0.656, 0.162, 5.467], [8.146, 7.622, 3.578], [4.309, 8.128, 10.709], [2.692, 2.07, 4.923], [8.759, 0.448, 10.302], [1.913, 8.809, 8.098], [8.784, 8.255, 0.86], [3.583, 10.559, 6.236], [7.334, 5.063, 5.038], [1.91, 4.261, 6.035], [1.205, 8.839, 1.489], [2.482, 10.162, 10.285], [0.139, 7.984, 6.471], [6.034, 8.065, 2.136], [10.571, 5.17, 10.611], [1.141, 2.306, 7.417], [1.253, 0.347, 2.977], [6.221, 4.353, 7.625], [1.432, 5.949, 4.243], [3.293, 1.523, 1.334], [10.167, 2.427, 9.218], [9.924, 5.869, 5.506], [0.713, 5.372, 8.213], [3.525, 7.464, 2.618], [6.593, 10.177, 3.833], [10.762, 8.623, 3.767], [0.613, 0.99, 0.366], [8.932, 9.912, 7.961], [9.03, 4.372, 3.286], [10.04, 7.885, 9.555], [9.225, 2.628, 1.079], [6.647, 10.842, 1.293], [2.846, 6.639, 6.467], [5.911, 6.83, 7.526], [4.472, 4.291, 5.506], [8.158, 7.655, 6.671], [8.433, 5.693, 8.942], [4.358, 8.94, 8.271], [6.06, 6.32, 10.555], [1.787, 7.168, 10.259], [3.446, 4.136, 8.206]], "Sn": [[7.713, 9.343, 2.213], [2.664, 3.421, 1.194], [7.965, 6.957, 10.443], [9.99, 4.381, 1.49], [4.861, 8.81, 3.621], [4.704, 0.098, 7.962], [2.36, 5.319, 9.531], [0.071, 7.493, 0.366], [3.09, 2.689, 6.872], [3.291, 8.555, 6.506], [5.261, 1.207, 2.111], [7.623, 0.372, 5.399], [6.885, 1.159, 10.413], [8.815, 3.364, 5.034], [2.521, 0.115, 4.567], [0.918, 6.013, 6.27], [1.519, 7.602, 3.138], [4.712, 6.653, 1.159], [7.604, 5.722, 7.014], [1.604, 3.838, 4.143], [9.466, 7.809, 5.122], [9.953, 4.339, 8.833], [10.32, 10.691, 3.831], [4.489, 5.483, 7.105], [2.051, 10.699, 1.198], [7.559, 5.777, 3.093], [10.792, 9.092, 8.129], [1.275, 1.535, 9.333]]}}, "run_times": ["melt and quench on the learned potential PET-MAD-S 1.6, 6 runs (101 to 104 atoms): 5,962 to 11,098 s each on 4 vCPUs (AMD EPYC).", "r²SCAN+rVV10 relaxation in VASP, 6 runs (101 to 104 atoms): 336 to 3,031 s each on 16 vCPUs (AMD EPYC, Intel Xeon).", "r²SCAN response to a field in VASP, 4 runs (101 to 104 atoms): 1,099 to 1,752 s each on 16 vCPUs (AMD EPYC, Intel Xeon).", "r²SCAN+rVV10 force constants in VASP, 4 runs (101 to 104 atoms): 688 to 1,071 s each on 16 vCPUs (AMD EPYC, Intel Xeon).", "r²SCAN+rVV10 elastic constants in VASP, 6 runs (101 to 104 atoms): 899 to 1,753 s each on 16 vCPUs (AMD EPYC, Intel Xeon).", "HSE06 levels in VASP, 4 runs (101 to 104 atoms): 199 to 370 s each on 16 vCPUs (AMD EPYC, Intel Xeon).", "r²SCAN optical spectrum in VASP, 4 runs (101 to 104 atoms): 1,218 to 3,673 s each on 16 vCPUs (AMD EPYC, Intel Xeon).", "r²SCAN response to a field in VASP (again, by damped steps, as the Born charges had missed their sum rule) (104 atoms): 4,516 s on 16 vCPUs (AMD EPYC)."]}